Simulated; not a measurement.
{"formula": "Ba3Zr2O7", "space_group": "I4/mmm", "property": "Seebeck coefficient against doping and temperature", "of": {"carriers": "holes"}, "method": {"name": "Boltzmann equation at a constant relaxation time, on HSE06's bands with spin–orbit coupling, as our own script fitted them to its levels and r²SCAN's", "program": "The DFT code and BoltzTraP2 26.3.1", "known_error": "In our only tests with gaps over 1 eV in r²SCAN, on three oxides and TiCoSb, whose gaps reach 2.2 eV, it fell short of all 14 measured coefficients, typically by a third. Our checks add no k-points between the lines that a note describes, so a value can occasionally be off by several times what they show, above all where many bands cross near an edge, as in a supercell."}, "notes": ["Each mass is that of one parabolic band with as many holes and the same conductivity or Seebeck coefficient.", "The values without an axis are for grains of all orientations side by side.", "While one sign of carrier conducts, the coefficient depends on how the relaxation time changes with energy, and not on its length. The second set of values has scattering in proportion to the density of states, which in doped crystals missed measurements by more, nearly always falling short, and sometimes had the wrong sign.", "Doping only moves the Fermi level in the static crystal's bands, which is crude at 10²¹ per cm³. Phonon drag and polarons are left out, and whether the crystal can be so doped or so heated isn't calculated.", "The remaining notes are on the crystal's structure and ground state.", "The gap in r²SCAN is typically 20 to 30% too narrow, by our tests."], "caution": "Some of these results are doubtful; see the notes after them.", "values": {"net_doping_per_cm3": [1e+18, 1e+19, 1e+20, 1e+21], "seebeck_coefficient_microvolt_per_K": {"300 K": [737, 539, 346, 179], "600 K": [835, 637, 439, 245], "900 K": [874, 675, 477, 280]}, "seebeck_coefficient_with_scattering_by_density_of_states_microvolt_per_K": {"300 K": [623, 425, 232, 90], "600 K": [766, 568, 372, 195], "900 K": [827, 629, 431, 240]}, "seebeck_coefficient_by_axis_microvolt_per_K": {"a": {"300 K": [753, 555, 361, 187], "600 K": [836, 638, 440, 244], "900 K": [877, 679, 480, 283]}, "c": {"300 K": [713, 515, 322, 164], "600 K": [833, 635, 438, 248], "900 K": [867, 669, 470, 273]}}, "conductivity_over_relaxation_time_1e18_per_ohm_m_s": {"300 K": [0.0083, 0.083, 0.8, 6.6], "600 K": [0.0063, 0.063, 0.62, 6.0], "900 K": [0.0056, 0.056, 0.56, 5.5]}, "conductivity_over_relaxation_time_by_axis_1e18_per_ohm_m_s": {"a": {"300 K": [0.0075, 0.074, 0.73, 6.5], "600 K": [0.006, 0.06, 0.59, 5.8], "900 K": [0.0054, 0.054, 0.54, 5.3]}, "c": {"300 K": [0.01, 0.099, 0.95, 7.0], "600 K": [0.0068, 0.068, 0.68, 6.4], "900 K": [0.0061, 0.061, 0.61, 5.9]}}, "fermi_level_below_the_valence_band_top_eV": {"300 K": [-0.15, -0.09, -0.03, 0.04], "600 K": [-0.37, -0.25, -0.13, -0.01], "900 K": [-0.61, -0.43, -0.25, -0.07]}, "conductivity_mass_in_electron_masses": {"300 K": [3.4, 3.4, 3.5, 4.2], "600 K": [4.5, 4.5, 4.5, 4.7], "900 K": [5.0, 5.0, 5.0, 5.1]}, "seebeck_mass_in_electron_masses": {"300 K": [6.6, 6.6, 6.8, 8.0], "600 K": [7.0, 7.0, 7.0, 7.0], "900 K": [6.3, 6.3, 6.3, 6.2]}, "highest_power_factor_over_relaxation_time_1e10_W_per_m_K2_s": {"300 K": 21, "600 K": 36, "900 K": 43}, "doping_at_that_power_factor_per_cm3": {"300 K": 1e+21, "600 K": 1e+21, "900 K": 1e+21}, "seebeck_coefficient_at_that_power_factor_microvolt_per_K": {"300 K": 179, "600 K": 245, "900 K": 280}, "gap_of_these_bands_eV": 4.68}, "structure": {"cell": {"a": 4.204, "c": 21.853}, "sites": [["Ba", "2a", 0, 0, 0], ["Ba", "4e", 0, 0, 0.186], ["Zr", "4e", 0, 0, 0.4027], ["O", "2b", 0, 0, 0.5], ["O", "4e", 0, 0, 0.307], ["O", "8g", 0, 0.5, 0.0962]], "relaxed_in": "r²SCAN", "starting_structure": "a calculated one from the Materials Project"}, "ground_state": {"method": "r²SCAN", "program": "dft", "energy_above_hull_meV_per_atom": 0, "magnetic_order": "none"}, "notes_on_the_results": {"notes": ["The bands are r²SCAN's, corrected by a fit to HSE06's own levels at 38 k-points. Near the edges the fit misses a point that is left out of it by about 4 meV, on average.", "The bands have a gap of 4.68 eV, against a gap of 3.72 eV in r²SCAN with spin–orbit coupling.", "Within 0.3 eV of their top, the valence bands have maxima at the zone-boundary point k = (0.5, 0.5, 0) (2 valleys), at the zone-boundary point k = (0.5, 0, 0.5) (2 valleys, 0.05 eV lower), at a point near k = (0.19, 0, 0) (4 valleys, 0.09 eV lower), at the zone-boundary point k = (0, 0, 1) (one valley, 0.17 eV lower) and further off at other points. Here k is in the reciprocal axes of the conventional cell. Valleys with a barrier of under 15 meV between them count as one. Where two bands cross, the interpolation can make the crossing look like a valley.", "The sums count the calculated bands' states within 1.2 eV of the band edges, with BoltzTraP2's limit on the Fermi function's argument (fd._FD_XMAX) set to 60. For the second set, our script finds the mean squared velocity at each energy in bins of 0.005 meV, on up to eight randomly shifted k-meshes.", "BoltzTraP2 interpolated the bands from 400 k-points that symmetry leaves distinct, and misses further points near the edges by about 1 meV. The crystal's lattice planes lie up to 10.9 Å apart, so each k-point near a band edge was put on a line of 12 across the zone, at right angles to those planes. As a check, the sums were repeated with lines of half as many, and with a Fourier series that is smoother from one line to the next, each time with other random shifts. That changes the given tables of Seebeck coefficients and conductivities by 4% or less, with a coefficient's size taken as at least 86 μV/K and at most 500.", "The highest power factor is sought among the dopings of 10¹⁷ to 10²¹ per cm³ that give the coefficient the carriers' own sign, and leave the Fermi level within 0.5 eV of the gap. At 300, 600 and 900 K it is still rising at one of those limits."]}, "run_times": {"this_property": ["r²SCAN+SOC single point with band energies, 7 runs (12 atoms, 64 k-points): from 8 s (bands at 6 k-points) to 23 s (bands at 111 k-points) on 16 vCPUs, summing to 1.9 min.", "Gaussian-process model of a hybrid's correction to the bands, 3 runs: 1 to 2 s each on 4 vCPUs (AMD EPYC), summing to 5 s.", "HSE06+SOC single point with band energies, 2 runs (12 atoms, 25 k-points, light settings): 90 s (bands at 14 k-points) and 1.7 min (bands at 18 k-points) on 16 vCPUs (AMD EPYC).", "BoltzTraP2, band interpolation and Boltzmann transport, 3 runs (12 atoms, 16 bands): from 27 s (400 irreducible k-points) to 29 s (240 irreducible k-points) on 4 vCPUs (AMD EPYC), summing to 84 s.", "BoltzTraP2, band interpolation and search for valleys (12 atoms, 16 bands, 183 irreducible k-points): 6 s on 4 vCPUs (AMD EPYC).", "Together these used 89 vCPU-minutes."]}}